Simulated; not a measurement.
{"formula": "KNaLaNbO5", "space_group": "P4/nmm", "property": "elastic stiffness", "method": {"name": "r²SCAN, from the stresses under strains of about 1% with the atoms relaxed, at 0 K", "program": "dft", "known_error": "In our tests of r²SCAN on semiconductors and insulators without moments, the bulk modulus was typically 6% from the measured one (167 crystals), and the shear modulus 4%, mostly too high (57)."}, "notes": ["The constants are the independent ones, in Voigt's notation, with x along a and y in the plane of a and b.", "The first three moduli are a polycrystal's, as Hill's means of Reuss's and Voigt's bounds, and they give the sound speeds and the Debye temperature. The hydrostatic bulk modulus is a single crystal's, in the limit of zero pressure. The minimum conductivity is Cahill's estimate of what vibrations alone would carry in the same solid fully disordered, at high temperature, and isn't the crystal's.", "An elastically stable crystal can still have unstable vibrations.", "The remaining notes are on the crystal's structure and ground state.", "In a wide-gap oxide of Ti, V, Nb, Ta, Mo or W, the gap in r²SCAN is typically 0 to 15% below the measured edge of absorption, by our tests."], "structure": {"origin_choice": 2, "cell": {"a": 5.796, "c": 8.271}, "sites": [["K", "2a", 0.75, 0.25, 0], ["Na", "2c", 0.25, 0.25, 0.2413], ["La", "2b", 0.75, 0.25, 0.5], ["Nb", "2c", 0.25, 0.25, 0.747], ["O", "2c", 0.25, 0.25, 0.9686], ["O", "8j", 0.0216, 0.0216, 0.6762]], "relaxed_in": "r²SCAN", "starting_structure": "a measured one from the Crystallography Open Database"}, "values": {"bulk_modulus_GPa": 79.2, "shear_modulus_GPa": 38.0, "young_modulus_GPa": 98.3, "poisson_ratio": 0.29, "elastically_stable": true, "elastic_constants_GPa": {"C11": 176, "C12": 39.8, "C13": 46.0, "C33": 111, "C44": 30.8, "C66": 28.6}, "density_g_per_cm3": 4.47, "hydrostatic_bulk_modulus_GPa": 77.7, "bulk_modulus_bounds_GPa": [77.7, 80.7], "shear_modulus_bounds_GPa": [35.9, 40.1], "universal_anisotropy_index": 0.62, "bulk_over_shear_modulus": 2.08, "young_moduli_along_x_y_z_GPa": [154, 154, 91.6], "linear_compressibilities_along_x_y_z_per_TPa": [3.3, 3.3, 6.26], "longitudinal_sound_speed_km_per_s": 5.39, "transverse_sound_speed_km_per_s": 2.92, "mean_sound_speed_km_per_s": 3.25, "debye_temperature_K": 389, "minimum_lattice_thermal_conductivity_W_per_m_K": 1.0}, "ground_state": {"method": "r²SCAN", "program": "dft", "energy_above_hull_meV_per_atom": 0, "magnetic_order": "none"}, "run_times": {"this_property": ["r²SCAN relaxation in a fixed cell for the elastic constants, 5 runs (18 atoms, 64 k-points): from 11 s (2 steps) to 67 s (6 steps) on 4 vCPUs (Intel Xeon), summing to 3.9 min."]}}